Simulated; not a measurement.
{"formula": "Ba2CuSi", "space_group": "R3m", "property": "Bader charges", "method": {"name": "r²SCAN+rVV10, with Bader's analysis of the density", "program": "our DFT code", "known_error": "In our tests on over 100 crystals, our DFT code's and VASP's mean charges of an element differed by 0.01 e in the median, and by about 0.3 e at most, in perchlorates, where our DFT code's match a calculation with all the electrons."}, "notes": ["Sites are numbered by element in the order of the structure's list, and are given only where an element's atoms differ by 0.05 e or more.", "A Bader charge is not an oxidation state: in a salt it's usually smaller, and in an alloy it also counts how the atoms share the space.", "Our own script averages the atoms' charges, and gives any maximum of the density on a bond between two like atoms of a non-metal or metalloid to those atoms.", "Electrons between the atoms, as in an electride, count as an atom's unless the density has a maximum there."], "values": {"mean_charges_e": {"Ba": 0.8, "Cu": -0.48, "Si": -1.13}, "charges_of_unlike_sites_e": {"Ba1": 0.86, "Ba2": 0.75}, "mean_basin_volumes_Å3": {"Ba": 47.6, "Cu": 20.4, "Si": 28.8}}, "structure": {"cell": {"a": 4.355, "c": 26.363}, "sites": [["Ba", "3a", 0, 0, 0], ["Ba", "3a", 0, 0, 0.1627], ["Cu", "3a", 0, 0, 0.4147], ["Si", "3a", 0, 0, 0.7482]], "relaxed_in": "r²SCAN+rVV10", "starting_structure": "a calculated one from the Open Quantum Materials Database"}, "ground_state": {"method": "r²SCAN+rVV10", "program": "our DFT code", "energy_above_hull_meV_per_atom": 44, "magnetic_order": "none"}, "run_times": {"this_property": ["Our DFT code, r²SCAN+rVV10 single point with Bader charges (4 atoms, 1,350 k-points): 31 s on 4 vCPUs (AMD EPYC)."]}}